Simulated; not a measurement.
{"formula": "MnTeO2", "space_group": "R-3m", "property": "magnetocrystalline anisotropy and orbital moments", "method": {"name": "r²SCAN with spin–orbit coupling, by second variation with a local stand-in for r²SCAN's exchange–correlation kernel in the spins' response", "program": "dft", "known_error": "On 20 ferromagnetic metals in our tests, given their measured structures and orders, it had the measured easy direction for 15 and the anisotropy constant within a factor of two for 10, but another order can reverse its sign."}, "notes": ["These values belong to the calculated collinear order, which may well not be the real one, and another order would have others.", "The finest k-mesh has 3,072 points, with 74 empty bands and a smearing of 0.1 eV.", "The remaining notes are on the crystal's structure and ground state.", "r²SCAN+U can choose the wrong magnetic order, or give one to a crystal that really has none."], "caution": "The crystal's structure or ground state is in some doubt; see the notes after the results.", "structure": {"cell": {"a": 3.25, "c": 19.064}, "sites": [["Mn", "3a", 0, 0, 0], ["Te", "3b", 0, 0, 0.5], ["O", "6c", 0, 0, 0.3904]], "relaxed_in": "r²SCAN+U (U = 1.7 eV on Mn)", "starting_structure": "a calculated one from the Alexandria database"}, "values": {"anisotropy_constant_MJ_per_m3": null}, "ground_state": {"method": "r²SCAN+U", "program": "dft", "energy_above_hull_meV_per_atom": 190, "magnetic_order": "antiferromagnetic", "kind_of_order_is_decided_in_this_method": false}, "notes_on_the_results": {"notes": ["None of the figures below is given as a value, since it is an oxide or a halide that comes out as a metal, which is often false and then spoils the anisotropy.", "Spin–orbit coupling is added to the collinear state by second variation. In r²SCAN the spin moments within atomic spheres are Mn ±4.01 μB. This calculation leaves out the U, so its moments and gap differ from the ground state's.", "The easiest direction comes out as [0.10 0.19 1]. Spins along a cost 0.295 meV per magnetic atom more, and along [0.50 1 0], the hardest, 0.558. The barrier between the first two is K = 0.81 MJ/m³, to within about 0.05 from the k-points and their smearing. The order has less symmetry than the crystal, and this is for the domain whose spins are reversed by the shortest step along [110] and kept by that along a.", "Orbital moments within atomic spheres, in second variation, with the spins along [0.10 0.19 1] and then along a, and positive where parallel to the atom's spin: Mn −0.009 and −0.003 μB.", "In the calculated order, spins are opposed in 2/3 of the Mn–Mn pairs at 3.25 Å. The real crystal's pattern can be another.", "The remaining notes are on the crystal's structure and ground state.", "The magnetic order is undecided, since the lowest states are too close to rank with confidence.", "In its magnetic order, a distortion strains the crystal by up to 0.7%, which is averaged out in the structure that is given.", "The crystal comes out as a metal with its U, which suits insulators: a U favours moments, and an order of charges or orbitals that would open a gap can be missed."]}, "run_times": {"this_property": ["r²SCAN single point with force-theorem magnetic anisotropy, 2 runs (8 atoms, 384 k-points, spin-polarised): 53 s and 2.1 min (3,072-point k-mesh for the non-self-consistent bands) on 16 vCPUs (Intel Xeon).", "pymatgen, Ewald sums of magnetic dipoles: 1 s on 4 vCPUs (AMD EPYC).", "Together these used 48 vCPU-minutes."]}}